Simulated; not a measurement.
{"formula": "La2FeCo", "space_group": "R3m", "property": "relaxed structure and formation energy", "method": {"name": "r²SCAN+rVV10", "program": "dft", "known_error": "On layered crystals in our tests, it missed measured formation enthalpies by 0.08 eV per atom and volumes by 1.9% on average. Its competing phases and elements may have used any of our builds. Put on one zero, their energies agreed within 0.13 meV per atom in nine of ten, but about one magnetic run in fifty ended in another state."}, "notes": ["A learned potential took the relaxation's first steps, and DFT finished it. No distortion of lower symmetry was looked for, except any that an order of spins or orbitals brings, so the crystal may be unstable against one.", "The hull is built from a list of measured and predicted phases of these elements, in the same method. Most of those were relaxed by a learned potential and then loosely by DFT, which in a few left the potential's cell as it was.", "In our tests the cohesive energies of 22 transition metals missed by 0.4 eV per atom on average, and a compound carries its elements' errors in proportion.", "The states at the Fermi level are averaged over about 0.1 eV.", "A label such as La1 counts that element's sites, in the structure's order.", "Our list of phases has no other structure of this formula, so none was compared.", "r²SCAN puts the magnetic metals Cr, Fe and Co too low in energy beside many of their compounds, so one that has been made can seem unstable, most of all where that element is among its competing phases. In our tests, the formation energies of CoSb, Co₂P, Zr₂Co, HfCo₂, FeGe, FeSi and Cr₃Si lay about 0.1 to 0.2 eV per atom above measured ones, but those of Pt's alloys with Cr or Fe (CrPt₃, FePt, FePt₃ and Fe₃Pt) lay about as far below.", "r²SCAN+rVV10 can give a metal moments that are too large, or that the real one lacks, and can choose the wrong order."], "structure": {"cell": {"a": 4.04, "c": 21.995}, "sites": [["La", "3a", 0, 0, 0], ["La", "3a", 0, 0, 0.1761], ["Fe", "3a", 0, 0, 0.421], ["Co", "3a", 0, 0, 0.7546]], "relaxed_in": "r²SCAN+rVV10", "before_relaxation": {"source": "a calculated one from the Alexandria database", "space_group": "R3m", "cell": {"a": 3.992, "c": 22.123}, "sites": [["La", "3a", 0, 0, 0], ["La", "3a", 0, 0, 0.177], ["Fe", "3a", 0, 0, 0.4212], ["Co", "3a", 0, 0, 0.7555]]}}, "values": {"formation_energy_eV_per_atom": 0.07, "energy_above_hull_meV_per_atom": 179, "cohesive_energy_eV_per_atom": 4.52, "band_gap_eV": 0.0, "states_at_fermi_level_per_eV_per_atom": 0.65, "unenhanced_sommerfeld_coefficient_mJ_per_K2_per_mol_of_atoms": 1.52, "density_g_per_cm3": 6.29, "volume_Å3_per_atom": 25.91, "magnetic_order": "ferromagnetic", "kind_of_order_is_decided_in_this_method": true, "net_moment_μB_per_formula_unit": 3.35, "dimensions_of_bonding": 2, "is_polar": true, "nearest_neighbours_Å": {"Fe–Co": 2.33, "La–Co": 3.03, "La–Fe": 3.03}, "neighbours": {"La1": "3 Fe at 3.03 Å, 3 Co at 3.03 Å and 7 La (1 at 3.87 and 6 at 4.04 Å)", "La2": "3 Co at 3.03 Å, 3 Fe at 3.04 Å and 7 La (1 at 3.87 and 6 at 4.04 Å)", "Fe": "3 Co at 2.33 Å and 6 La (3 at 3.03 and 3 at 3.04 Å)", "Co": "3 Fe at 2.33 Å and 6 La at 3.03 Å"}, "lowest_mixture_of_other_formulas": [{"formula": "FeCo", "space_group": "Pm-3m", "share_of_atoms": 0.5, "formation_energy_eV_per_atom": -0.218, "structure_is_from": "the Materials Project"}, {"formula": "La", "share_of_atoms": 0.5}], "energy_above_that_mixture_meV_per_atom": 179}, "notes_on_the_results": {"notes": ["The strongest bonds, judged by their lengths, form layers, and the shortest contact between those is La–La at 4.17 Å.", "The formation energy is relative to double hcp La, ferromagnetic bcc Fe and ferromagnetic fcc Co (lower in r²SCAN+rVV10 than its usual form)."]}, "run_times": {"relaxation_and_ground_state": ["The learned potential PET-OMat, first guess at the structure, which DFT may not use (4 atoms): 10 s on 4 vCPUs (AMD EPYC).", "r²SCAN+rVV10 single point, 8 runs: from 10 s (4 atoms, 500 k-points, light settings) to 31 s (8 atoms, 256 k-points, spin-polarised, light settings) on 4 vCPUs, summing to 2.6 min.", "r²SCAN+rVV10 single point, 10 runs (spin-polarised): from 13 s (8 atoms, 256 k-points, light settings) to 6.7 min (16 atoms, 400 k-points, light settings) on 16 vCPUs, summing to 13 min.", "r²SCAN+rVV10 relaxation, 8 runs (spin-polarised): from 16 s (8 atoms, 200 k-points, 5 steps) to 78 s (4 atoms, 2,704 k-points, 6 steps) on 16 vCPUs, summing to 5.9 min.", "r²SCAN+rVV10 single point with band energies (4 atoms, 2,704 k-points, bands at 213 k-points, spin-polarised): 42 s on 16 vCPUs (AMD EPYC).", "Together these used 5.5 vCPU-hours."]}}